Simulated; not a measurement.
{"formula": "Ba2CaPt4Zn3", "space_group": "P-4m2", "property": "relaxed structure and formation energy", "method": {"name": "r²SCAN", "program": "our DFT code", "known_error": "On alloys and other crystals with few anions or none in our tests, it missed measured formation enthalpies by 0.05 eV per atom and volumes by 1.5% on average. Its competing phases and elements may have used any of our builds. Put on one zero, their energies agreed within 0.13 meV per atom in nine of ten, but about one magnetic run in fifty ended in another state."}, "notes": ["A learned potential took the relaxation's first steps, and DFT finished it. No distortion of lower symmetry was looked for, except any that an order of spins or orbitals brings, so the crystal may be unstable against one.", "The values with spin–orbit coupling rest on a further run, with no atom moved. All the others leave it out. In our tests on six compounds, our DFT code and VASP differed by 0.01 eV per atom on average in the coupling's effect on the formation energy.", "The hull is built from a list of measured and predicted phases of these elements, in the same method. Most of those were relaxed by a learned potential and then loosely by DFT, which in a few left the potential's cell as it was.", "In our tests the cohesive energies of 22 transition metals missed by 0.4 eV per atom on average, and a compound carries its elements' errors in proportion.", "The states at the Fermi level are averaged over about 0.1 eV.", "A label such as Pt1 counts that element's sites, in the structure's order.", "The formation energy is relative to bcc Ba, fcc Ca, fcc Pt and hcp Zn.", "Our list of phases has no other structure of this formula, so none was compared."], "structure": {"cell": {"a": 4.437, "c": 11.217}, "sites": [["Ba", "2g", 0, 0.5, 0.2703], ["Ca", "1a", 0, 0, 0], ["Pt", "1c", 0.5, 0.5, 0.5], ["Pt", "1d", 0, 0, 0.5], ["Pt", "2g", 0, 0.5, 0.8469], ["Zn", "1b", 0.5, 0.5, 0], ["Zn", "2g", 0, 0.5, 0.6139]], "relaxed_in": "r²SCAN", "before_relaxation": {"source": "a calculated one from the Alexandria database", "space_group": "P-4m2", "cell": {"a": 4.468, "c": 11.397}, "sites": [["Ba", "2g", 0, 0.5, 0.2693], ["Ca", "1a", 0, 0, 0], ["Pt", "1c", 0.5, 0.5, 0.5], ["Pt", "1d", 0, 0, 0.5], ["Pt", "2g", 0, 0.5, 0.8472], ["Zn", "1b", 0.5, 0.5, 0], ["Zn", "2g", 0, 0.5, 0.6159]]}}, "values": {"formation_energy_eV_per_atom": -0.735, "energy_above_hull_meV_per_atom": 77, "cohesive_energy_eV_per_atom": 4.06, "band_gap_eV": 0.0, "states_at_fermi_level_per_eV_per_atom": 0.44, "unenhanced_sommerfeld_coefficient_mJ_per_K2_per_mol_of_atoms": 1.04, "density_g_per_cm3": 9.71, "volume_Å3_per_atom": 22.09, "magnetic_order": "none", "formation_energy_with_spin_orbit_eV_per_atom": -0.695, "band_gap_with_spin_orbit_eV": 0.0, "states_at_fermi_level_with_spin_orbit_per_eV_per_atom": 0.37, "dimensions_of_bonding": 3, "is_polar": false, "nearest_neighbours_Å": {"Pt–Zn": 2.56, "Ca–Pt": 2.81, "Ba–Zn": 3.4}, "neighbours": {"Ba": "7 Zn (4 at 3.40, 2 at 3.76 and 1 at 3.85 Å), 8 Pt at 3.40 Å and 2 Ca at 3.76 Å", "Ca": "4 Pt at 2.81 Å, 4 Zn at 3.14 Å and 4 Ba at 3.76 Å [distorted cuboctahedron]", "Pt1 and Pt2": "4 Zn at 2.56 Å, 4 Pt at 3.14 Å and 4 Ba at 3.40 Å [distorted cuboctahedron]", "Pt3": "3 Zn (1 at 2.61 and 2 at 2.81 Å), 2 Ca at 2.81 Å and 4 Ba at 3.40 Å", "Zn1": "4 Pt at 2.81 Å, 4 Ca at 3.14 Å and 4 Ba at 3.76 Å [distorted cuboctahedron]", "Zn2": "5 Pt (4 at 2.56 and 1 at 2.61 Å) and 4 Ba at 3.40 Å"}, "lowest_mixture_of_other_formulas": [{"formula": "BaPtZn", "space_group": "P6_3/mmc", "share_of_atoms": 0.5, "formation_energy_eV_per_atom": -0.738, "structure_is_from": "OQMD"}, {"formula": "BaPt3Zn2", "space_group": "P6/mmm", "share_of_atoms": 0.2, "formation_energy_eV_per_atom": -0.799, "structure_is_from": "Alexandria"}, {"formula": "Ca2Pt3Zn", "space_group": "R-3m", "share_of_atoms": 0.2, "formation_energy_eV_per_atom": -0.984, "structure_is_from": "Alexandria"}, {"formula": "CaPtZn", "space_group": "Pnma", "share_of_atoms": 0.1, "formation_energy_eV_per_atom": -0.862, "structure_is_by_analogy": true}], "energy_above_that_mixture_meV_per_atom": 77}, "notes_on_the_results": {"notes": ["No lower state came from starting with parallel or opposed spins."]}, "run_times": {"relaxation_and_ground_state": ["The learned potential PET-MAD, first guess at the structure, which DFT may not use (10 atoms): 11 s on 4 vCPUs (AMD EPYC).", "Our DFT code, r²SCAN single point, 8 runs: from 14 s (10 atoms, 144 k-points, light settings) to 63 s (20 atoms, 72 k-points, spin-polarised, light settings) on 4 vCPUs (Intel Xeon), summing to 4.1 min.", "Our DFT code, r²SCAN single point, 2 runs (20 atoms, 72 k-points, spin-polarised, light settings): 42 to 46 s each on 16 vCPUs (Intel Xeon).", "Our DFT code, r²SCAN relaxation, 2 runs (10 atoms): 15 s (196 k-points, 6 steps) and 19 s (384 k-points, 5 steps) on 16 vCPUs.", "Our DFT code, r²SCAN single point with band energies (10 atoms, 196 k-points, bands at 121 k-points): 29 s on 16 vCPUs (Intel Xeon).", "Our DFT code, r²SCAN single point with density of states (10 atoms, 147 k-points, 1,176-point k-mesh for the density of states): 19 s on 16 vCPUs (Intel Xeon).", "Our DFT code, r²SCAN+SOC single point with density of states (10 atoms, 147 k-points, 1,176-point k-mesh for the density of states): 89 s on 16 vCPUs (Intel Xeon).", "Together these used 86 vCPU-minutes."]}}